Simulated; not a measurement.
{"formula": "La2AuSi2", "space_group": "C2/m", "property": "Mössbauer parameters", "of": {"nucleus": "197Au"}, "method": {"name": "r²SCAN", "program": "dft", "known_error": "Those of linear gold(I) were 11 to 38% too small, and those of square-planar gold(III) up to 1.9 mm/s off, most of all where the measured one is near zero. These runs use the DFT code's usual PAW data, as the ground state did."}, "notes": ["The hyperfine field rests on the calculated magnetic order, leaves out its orbital and dipolar parts, which can be as large, and isn't given as a value. It has hardly been tested at this nucleus, and may be several times off.", "Spin–orbit coupling is left out, which can move the gradients at and beside Au. In our tests it moved some heavy elements' by next to nothing, and Bi's in Bi₂Se₃ by over half.", "The gradients are those of the magnetic state, whose order, uneven filling of the orbitals or slight distortion can give a site a gradient or an asymmetry that the structure's symmetry forbids.", "The line was fitted to shifts from −1.47 to +2.45 mm/s, so one outside that range may be further off.", "The remaining notes are on the crystal's structure and ground state.", "r²SCAN can give a metal moments that are too large, or that the real one lacks, and can choose the wrong order."], "structure": {"cell": {"a": 11.387, "b": 4.38, "c": 11.067, "beta": 117.84}, "sites": [["La", "4i", 0.1109, 0, 0.4097], ["La", "4i", 0.2858, 0, 0.8479], ["Au", "4i", 0.4411, 0, 0.1831], ["Si", "4i", 0.0312, 0, 0.9121], ["Si", "4i", 0.3959, 0, 0.3915]], "relaxed_in": "r²SCAN", "starting_structure": "a calculated one from the Alexandria database"}, "values": {"sites": {"Au": {"isomer_shift_mm_per_s": null, "quadrupole_splitting_mm_per_s": 3.65, "Vzz_1e21_V_per_m2": 34.3, "asymmetry": 0.14, "Vzz_axis": "at 89° to its shortest bond (to Si)", "contact_hyperfine_field_T": null}}}, "ground_state": {"method": "r²SCAN", "program": "dft", "energy_above_hull_meV_per_atom": 29, "magnetic_order": "antiferromagnetic"}, "notes_on_the_results": {"notes": ["The parameters are for atoms at rest. Velocities are for the γ ray of 77.3 keV. The splitting has the sign of eQVzz, for the ground level's tabulated quadrupole moment Q of +547 mb (Stone, IAEA, INDC(NDS)-0833, 2021).", "At Au the isomer shift comes out as +4.45 mm/s.", "At Au the calculation gives a contact hyperfine field of size 1.1 T.", "By Löwdin's projections in the DFT code, Au's d orbitals hold 9.52 electrons, and dxy + dx²−y² − (dxz + dyz)/2 − dz² is −0.06, with z along the axis of Vzz. These counts move charge from anions to cations, so they compare only between sites with like neighbours, and to about 0.03 electron. A positive imbalance makes Vzz more positive, but uneven p orbitals, which aren't counted, often outweigh it.", "The isomer shift is against a source in Pt, from the density at the nucleus by a straight line that is fitted to the measured shifts of 12 sites. It misses those by nearly a fifth of their range, so the shift isn't given as a value."]}, "run_times": {"this_property": ["r²SCAN single point with electric field gradients (20 atoms, 432 k-points, spin-polarised): 9.2 min on 16 vCPUs (Intel Xeon).", "r²SCAN single point with electric field gradients on a coarser k-mesh as a check (20 atoms, 240 k-points, spin-polarised): 2.9 min on 16 vCPUs (Intel Xeon).", "r²SCAN single point, 2 runs (20 atoms, 240 k-points, spin-polarised): 4.4 to 7.9 min each on 16 vCPUs (AMD EPYC).", "Together these used 6.5 vCPU-hours."]}}